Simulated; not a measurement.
{"formula": "BaCaZnP2", "space_group": "Cmc2_1", "property": "point defect", "of": {"defect": "C on P's site", "site": ["P", "4a", 0, 0.1563, 0.5543]}, "method": {"name": "DD-RSH-CAM supercell at one k-point, with the atoms held where r²SCAN+rVV10 left them after a search in PBEsol, and corrected for its size", "program": "VASP 6.6.1, with our DFT code for the band gap and the permittivities, and pydefect 0.10.1 for the correction", "known_error": "Four deep acceptors' levels were 0.4 to 1.2 eV deeper than measured."}, "notes": ["Charges from +1 to −1 were calculated, in a supercell of 50 atoms whose images lie 10.9 Å apart. There, at one mean-value k-point, away from Γ, VASP relaxed eleven defect structures with PBEsol, and then, with r²SCAN+rVV10, the best at each charge that the defect held. A relaxation stops, often at its first step in the second functional, once it is predicted to gain under 4 meV more in the first or 8 meV in the second, and that gain is counted. One that runs out of steps may have up to 50 meV left. The size correction (after Kumagai and Oba) uses a static permittivity of 15.6 to 18.4 by axis. Of two sites it is on the one that is lowest at a charge of −1, by 0.28 eV in PBEsol. Its other charges were started only there, and on another site its levels may differ.", "VASP then ran DD-RSH-CAM on four of the defect's structures and on the perfect cell, with the atoms held. Those are the states that were stable in r²SCAN or might become so, and the hybrid hasn't tested any other charge. The valence-band top is the perfect cell's highest level, moved by r²SCAN's step from its k-point to the true top, and the gap of 1.3 eV is DD-RSH-CAM's by our DFT code. DD-RSH-CAM's share of exact exchange falls from 100% at short range to 11% at long range, which is the inverse of the crystal's electronic permittivity, and is half way between at 0.4 Å.", "Only the nearest neighbours are listed, so longer bonds may be left out."], "caution": "The crystal's structure or ground state is in some doubt; see the notes after the results.", "values": {"host_band_gap_eV": 1.27, "stable_charges": [0, -1], "transition_levels": [{"charges": "0/-1", "above_valence_band_eV": 0.6, "below_conduction_band_eV": 0.67}]}, "structure": {"cell": {"a": 4.205, "b": 16.826, "c": 6.932}, "sites": [["Ba", "4a", 0, 0.2021, 0], ["Ca", "4a", 0, 0.0251, 0.2988], ["Zn", "4a", 0, 0.4114, 0.1404], ["P", "4a", 0, 0.1563, 0.5543], ["P", "4a", 0, 0.446, 0.5078]], "relaxed_in": "r²SCAN+rVV10", "starting_structure": "a calculated one from the Open Quantum Materials Database"}, "ground_state": {"method": "r²SCAN+rVV10", "program": "our DFT code", "energy_above_hull_meV_per_atom": 0, "magnetic_order": "none"}, "notes_on_the_results": {"notes": ["As the Fermi level rises through the gap, the defect's charge goes from 0 to −1. (0/−1) lies 0.60 eV above the valence-band top and 0.67 eV below the conduction-band bottom. No positive state was found to be stable in the gap (though the crossing (+1/0) lies only 0.03 eV inside the valence band).", "Counting from the valence-band top, the study from r²SCAN+rVV10's energies, in HSE06's gap of 1.2 eV, has (0/−1) at 0.51 eV. That puts (0/−1) 0.68 eV below HSE06's conduction-band bottom.", "At a charge of −1, it has 2 Zn at 2.13 Å, 2 Ca at 2.62 to 3.47 Å and 3 Ba at 2.94 to 3.02 Å, where P had 2 Zn at 2.46 Å, 2 Ca at 2.83 to 3.49 Å and 3 Ba at 3.19 Å. At a charge of 0, with one unpaired electron and 68% of the atoms' spin on one C, it has 2 Zn at 2.13 Å, 2 Ca at 2.69 to 3.30 Å and 3 Ba at 2.90 to 3.23 Å, where P had 2 Zn at 2.46 Å, 2 Ca at 2.83 to 3.49 Å and 3 Ba at 3.19 Å, and lies 0.3 Å off the site.", "The remaining notes are on the crystal's structure and ground state.", "At its size, the gap in r²SCAN+rVV10 is typically 20 to 40% too narrow, by our tests, and can be under half the real one."]}, "run_times": {"this_property": ["Our DFT code, r²SCAN DFPT permittivity and Born charges with their ground state (10 atoms, 135 k-points, further k-points of its own for the field's response): 64 s on 16 vCPUs (AMD EPYC).", "Our DFT code, RPA@r²SCAN dielectric matrix at one q-point with its ground state (10 atoms, 4 k-points, 1,023 empty bands, 150 eV screening cutoff): 16 s on 16 vCPUs (AMD EPYC).", "Our DFT code, DD-RSH-CAM single point (10 atoms, 80 k-points): 2.8 min on 16 vCPUs (Intel Xeon).", "Our DFT code, r²SCAN single point, 2 runs (10 atoms): 11 s (48 k-points) and 21 s (162 k-points) on 4 vCPUs (AMD EPYC).", "Our DFT code, r²SCAN single point with band energies (10 atoms, 135 k-points, bands at 99 k-points): 15 s on 16 vCPUs (AMD EPYC).", "Our DFT code, r²SCAN single point with band energies (10 atoms, 135 k-points, bands at 8 k-points): 18 s on 4 vCPUs (AMD EPYC).", "Our DFT code, HSE06 single point (10 atoms, 80 k-points): 99 s on 16 vCPUs (AMD EPYC).", "Our DFT code, r²SCAN single point with band energies (10 atoms, 135 k-points, bands at 4 k-points): 17 s on 4 vCPUs (AMD EPYC).", "Our DFT code, r²SCAN DFPT Γ-point phonons, permittivity and Born charges with their ground state (10 atoms, 135 k-points, further k-points of its own for the field's response): 72 s on 16 vCPUs (AMD EPYC).", "pydefect, finite-size charge corrections, 16 runs: 1 to 4 s each on 4 vCPUs, summing to 38 s.", "Its runs, timed or not, include those on the perfect crystal, and the semilocal search for the defect's structures."]}}